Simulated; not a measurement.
{"formula": "TlCrP2O7", "space_group": "P2_1/c", "property": "phonon spectrum", "method": {"name": "harmonic phonons by finite displacements in r²SCAN+U", "program": "The DFT code for the forces and phonopy 4.13 for the interpolation, with our own scripts for the force constants and sums", "known_error": "In our tests of r²SCAN on magnetic insulators, mostly with a U, the highest optical frequency at Γ, without any longitudinal shift, was typically 1% from the measured one and at worst 35% (17 crystals), and the entropy, which lacks the spins' part, up to 22% too low (4)."}, "notes": ["The force constants are from frozen waves at 8 distinct wavevectors, on a superlattice that is at least 14 Å across.", "The LO–TO splitting is from Born charges and ε∞ found by perturbation theory with PBEsol+U, on the crystal as relaxed in PBEsol+U, with a U of 2.8 eV on Cr, so the longitudinal modes and the highest frequency are less sure than the rest.", "The optical frequencies at Γ are without the shift of the longitudinal modes.", "The sums over the modes are given whether or not the crystal survives to each temperature, and leave out anharmonicity, thermal expansion and the spins' part.", "An instability between the calculated wavevectors could be missed, as could a weak one to a uniform strain.", "The Debye temperature is that of a Debye spectrum with the same mean frequency, and can lie far from the usual one, which rests on the sound waves.", "The dispersion's lines are in the reciprocal axes of the conventional cell, and run from Γ up to the wave that doubles the primitive cell. A point with * is interpolated, which is least sure for the lowest branches, and can make a real mode imaginary. At ζ = 0 the longitudinal modes have their shift for that direction. Only the lowest and the highest modes are listed, and … stands for the rest.", "Wavevectors q are in the reciprocal axes of the conventional cell.", "The vibrations are calculated without spin–orbit coupling, which can shift them with such heavy atoms.", "The remaining notes are on the crystal's structure and ground state.", "In our tests on oxides, the gap in r²SCAN with a U missed measured ones by 0.5 eV on average, and was about as often too wide as too narrow.", "r²SCAN+U can choose the wrong magnetic order, or give one to a crystal that really has none."], "values": {"has_imaginary_modes": false, "highest_frequency_cm-1": 1274, "optical_frequencies_at_gamma_cm-1": [39, 42, 42, 43, 43, 44, 50, 52, 55, 55, 63, 70, 76, 91, 96, 99, 101, 111, 121, 135, 142, 144, 151, 169, 171, 174, 179, 182, 190, 193, 196, 206, 207, 221, 224, 229, 234, 244, 247, 251, 258, 262, 273, 297, 298, 303, 304, 309, 312, 317, 321, 323, 326, 331, 334, 342, 349, 357, 359, 363, 364, 373, 381, 382, 383, 402, 403, 406, 412, 427, 429, 429, 432, 462, 465, 467, 474, 480, 481, 499, 504, 536, 537, 541, 542, 568, 572, 574, 578, 584, 588, 589, 594, 633, 640, 641, 644, 751, 758, 764, 765, 903, 903, 903, 904, 1015, 1016, 1019, 1022, 1042, 1044, 1045, 1058, 1061, 1063, 1064, 1065, 1088, 1098, 1110, 1121, 1127, 1147, 1158, 1159, 1195, 1231, 1233, 1257], "highest_longitudinal_frequency_at_gamma_cm-1": 1274, "frequencies_at_zone_boundary_cm-1": {"q = (1/2, 0, 0)": [35, 39, 39, 42, 43, 43, 44, 44, 53, 54, 59, 62, 70, 74, 87, 91, 113, 120, 121, 124, 125, 127, 141, 146, 151, 160, 161, 165, 172, 177, 178, 183, 183, 197, 198, 202, 213, 221, 226, 232, 238, 247, 251, 257, 262, 271, 277, 281, 291, 292, 296, 304, 307, 323, 325, 331, 343, 344, 348, 354, 355, 359, 360, 368, 386, 388, 390, 394, 397, 407, 409, 411, 421, 430, 431, 434, 458, 466, 469, 474, 484, 490, 492, 495, 535, 538, 546, 557, 572, 580, 581, 586, 588, 593, 597, 599, 633, 640, 641, 650, 751, 753, 760, 766, 906, 908, 919, 922, 1017, 1018, 1018, 1020, 1043, 1043, 1043, 1044, 1068, 1074, 1077, 1090, 1094, 1096, 1104, 1108, 1129, 1133, 1167, 1191, 1216, 1222, 1240, 1253], "q = (0, 1/2, 0)": [35, 35, 41, 41, 42, 42, 43, 43, 49, 49, 56, 56, 77, 77, 81, 81, 92, 92, 102, 102, 122, 122, 143, 143, 159, 159, 162, 162, 176, 176, 187, 187, 193, 193, 201, 201, 211, 211, 229, 229, 234, 234, 256, 256, 268, 268, 281, 281, 306, 306, 317, 317, 326, 326, 334, 334, 343, 343, 347, 347, 350, 350, 361, 361, 378, 378, 393, 393, 408, 408, 417, 417, 426, 426, 441, 441, 466, 466, 472, 472, 477, 477, 502, 502, 537, 537, 542, 542, 573, 573, 576, 576, 586, 586, 592, 592, 636, 636, 643, 643, 761, 761, 762, 762, 903, 903, 904, 904, 1017, 1017, 1020, 1020, 1043, 1043, 1058, 1058, 1068, 1068, 1071, 1071, 1100, 1100, 1126, 1126, 1151, 1151, 1160, 1160, 1206, 1206, 1252, 1252], "q = (0, 0, 1/2)": [36, 36, 39, 39, 42, 42, 46, 46, 54, 54, 59, 59, 81, 81, 90, 90, 98, 98, 109, 109, 116, 116, 132, 132, 141, 141, 160, 160, 179, 179, 194, 194, 196, 196, 205, 205, 224, 224, 230, 230, 247, 247, 249, 249, 257, 257, 293, 293, 303, 303, 304, 304, 321, 321, 324, 324, 344, 344, 350, 350, 365, 365, 370, 370, 380, 380, 387, 387, 400, 400, 404, 404, 434, 434, 436, 436, 466, 466, 471, 471, 488, 488, 492, 492, 534, 534, 540, 540, 580, 580, 580, 580, 592, 592, 599, 599, 632, 632, 635, 635, 752, 752, 768, 768, 906, 906, 909, 909, 1014, 1014, 1020, 1020, 1043, 1043, 1054, 1054, 1062, 1062, 1065, 1065, 1094, 1094, 1116, 1116, 1134, 1134, 1166, 1166, 1233, 1233, 1270, 1270], "q = (1/2, 1/2, 0)": [36, 36, 41, 41, 43, 43, 45, 45, 52, 52, 62, 62, 68, 68, 85, 85, 99, 99, 109, 109, 136, 136, 154, 154, 159, 159, 163, 163, 167, 167, 183, 183, 193, 193, 202, 202, 215, 215, 227, 227, 237, 237, 255, 255, 265, 265, 287, 287, 302, 302, 309, 309, 318, 318, 334, 334, 342, 342, 349, 349, 352, 352, 364, 364, 378, 378, 383, 383, 401, 401, 408, 408, 426, 426, 433, 433, 464, 464, 473, 473, 487, 487, 495, 495, 539, 539, 546, 546, 571, 571, 584, 584, 589, 589, 600, 600, 635, 635, 648, 648, 751, 751, 763, 763, 908, 908, 914, 914, 1019, 1019, 1019, 1019, 1044, 1044, 1050, 1050, 1069, 1069, 1075, 1075, 1095, 1095, 1110, 1110, 1131, 1131, 1180, 1180, 1211, 1211, 1251, 1251], "q = (1/2, 0, 1/2)": [38, 38, 42, 42, 44, 44, 45, 45, 48, 48, 57, 57, 77, 77, 103, 103, 123, 123, 130, 130, 134, 134, 150, 150, 152, 152, 161, 161, 171, 171, 177, 177, 190, 190, 203, 203, 224, 224, 226, 226, 242, 242, 254, 254, 261, 261, 266, 266, 290, 290, 300, 300, 319, 319, 323, 323, 338, 338, 348, 348, 363, 363, 373, 373, 389, 389, 395, 395, 402, 402, 414, 414, 429, 429, 435, 435, 464, 464, 468, 468, 474, 474, 499, 499, 534, 534, 556, 556, 579, 579, 584, 584, 592, 592, 602, 602, 630, 630, 639, 639, 753, 753, 763, 763, 905, 905, 930, 930, 1014, 1014, 1020, 1020, 1042, 1042, 1044, 1044, 1072, 1072, 1081, 1081, 1094, 1094, 1116, 1116, 1136, 1136, 1153, 1153, 1217, 1217, 1261, 1261], "q = (0, 1/2, 1/2)": [38, 38, 40, 40, 44, 44, 45, 45, 56, 56, 57, 57, 91, 91, 98, 98, 111, 111, 115, 115, 129, 129, 142, 142, 146, 146, 148, 148, 176, 176, 184, 184, 190, 190, 196, 196, 217, 217, 226, 226, 237, 237, 252, 252, 267, 267, 270, 270, 310, 310, 312, 312, 328, 328, 330, 330, 343, 343, 344, 344, 364, 364, 367, 367, 384, 384, 386, 386, 400, 400, 413, 413, 436, 436, 439, 439, 468, 468, 470, 470, 487, 487, 492, 492, 537, 537, 538, 538, 579, 579, 580, 580, 593, 593, 596, 596, 632, 632, 633, 633, 755, 755, 766, 766, 907, 907, 908, 908, 1016, 1016, 1018, 1018, 1048, 1048, 1054, 1054, 1063, 1063, 1070, 1070, 1095, 1095, 1113, 1113, 1133, 1133, 1166, 1166, 1234, 1234, 1264, 1264], "q = (1/2, 1/2, 1/2)": [38, 38, 42, 42, 44, 44, 49, 49, 52, 52, 54, 54, 84, 84, 97, 97, 107, 107, 122, 122, 136, 136, 136, 136, 150, 150, 168, 168, 178, 178, 182, 182, 197, 197, 203, 203, 223, 223, 225, 225, 236, 236, 250, 250, 265, 265, 275, 275, 298, 298, 299, 299, 319, 319, 336, 336, 343, 343, 345, 345, 363, 363, 370, 370, 379, 379, 383, 383, 405, 405, 408, 408, 433, 433, 434, 434, 467, 467, 469, 469, 474, 474, 499, 499, 541, 541, 546, 546, 575, 575, 587, 587, 593, 593, 601, 601, 629, 629, 641, 641, 754, 754, 762, 762, 905, 905, 925, 925, 1015, 1015, 1021, 1021, 1046, 1046, 1050, 1050, 1069, 1069, 1075, 1075, 1096, 1096, 1118, 1118, 1138, 1138, 1152, 1152, 1218, 1218, 1259, 1259]}, "dispersion_cm-1": {"(ζ, 0, 0)": {"ζ = 0": [0, 0, 0, 39, 42, 42, 43, 43, 44, 50, 52, 55, 57, 63, 70, 91, 91, 96, "…", 1195, 1199, 1231, 1236, 1257], "ζ = 1/4*": [29, 33, 39, 42, 43, 43, 44, 46, 49, 50, 56, 57, 67, 70, 73, "…", 1192, 1206, 1231, 1235, 1255], "ζ = 1/2": [35, 39, 39, 43, 43, 43, 44, 44, 53, 54, 59, 62, 70, 74, 87, "…", 1191, 1216, 1222, 1240, 1253]}, "(0, ζ, 0)": {"ζ = 0": [0, 0, 0, 39, 42, 42, 43, 43, 44, 50, 52, 55, 60, 70, 70, 76, 91, "…", 1159, 1195, 1231, 1233, 1257], "ζ = 1/4*": [21, 28, 35, 39, 42, 42, 43, 45, 47, 49, 52, 59, 61, 72, 79, "…", 1161, 1197, 1219, 1244, 1256], "ζ = 1/2": [35, 35, 41, 41, 42, 42, 43, 43, 49, 49, 56, 56, 77, 77, 81, 81, 92, 92, 102, 102, 122, 122, 143, 143, 159, 159, 162, 162, 176, 176, "…", 1126, 1126, 1151, 1151, 1160, 1160, 1206, 1206, 1252, 1252]}, "(0, 0, ζ)": {"ζ = 0": [0, 0, 0, 39, 42, 42, 43, 43, 44, 50, 52, 55, 59, 63, 70, 85, 91, "…", 1195, 1210, 1231, 1257, 1274], "ζ = 1/4*": [25, 26, 39, 40, 41, 41, 44, 45, 48, 49, 54, 57, 63, 70, 72, "…", 1180, 1223, 1234, 1262, 1274], "ζ = 1/2": [36, 36, 39, 39, 42, 42, 46, 46, 54, 54, 59, 59, 81, 81, 90, 90, 98, 98, 109, 109, 116, 116, 132, 132, 141, 141, 160, 160, 179, 179, "…", 1116, 1116, 1134, 1134, 1166, 1166, 1233, 1233, 1270, 1270]}}, "density_of_states": {"bin_width_cm-1": 100, "percent_of_modes": [12, 14, 11, 15, 11, 9, 3, 3, 0, 3, 11, 5, 3]}, "mean_frequency_cm-1": 482, "mean_frequency_by_element_cm-1": {"Tl": 49, "Cr": 317, "P": 642, "O": 522}, "debye_temperature_of_the_mean_frequency_K": 925, "widest_gap_cm-1": 134, "branch_groups": [{"branches": 84, "range_cm-1": [0, 504], "kinetic_energy_percent": {"O": 61, "Tl": 14, "Cr": 13, "P": 12}}, {"branches": 4, "range_cm-1": [531, 561], "kinetic_energy_percent": {"O": 59, "P": 34}}, {"branches": 8, "range_cm-1": [568, 607], "kinetic_energy_percent": {"O": 71, "P": 24}}, {"branches": 4, "range_cm-1": [624, 650], "kinetic_energy_percent": {"O": 70, "P": 25}}, {"branches": 4, "range_cm-1": [751, 768], "kinetic_energy_percent": {"O": 51, "P": 48}}, {"branches": 4, "range_cm-1": [902, 952], "kinetic_energy_percent": {"O": 78, "P": 22}}, {"branches": 4, "range_cm-1": [1013, 1022], "kinetic_energy_percent": {"O": 92}}, {"branches": 20, "range_cm-1": [1041, 1274], "kinetic_energy_percent": {"O": 66, "P": 34}}], "zero_point_energy_meV_per_atom": 89.7, "vibrational_free_energy_meV_per_atom": {"50 K": 89, "100 K": 87, "200 K": 77, "298 K": 61, "600 K": -20, "1000 K": -179}, "vibrational_entropy_J_per_K_mol_atoms": {"50 K": 2.4, "100 K": 6.0, "200 K": 12.9, "298 K": 18.8, "600 K": 32.2, "1000 K": 43.8}, "isochoric_heat_capacity_J_per_K_mol_atoms": {"50 K": 3.5, "100 K": 7.2, "200 K": 12.9, "298 K": 16.4, "600 K": 21.5, "1000 K": 23.5}, "isochoric_specific_heat_at_298_K_J_per_g_K": 0.42, "mean_on_site_force_constant_N_per_m": {"Tl": 35, "Cr": 364, "P": 1003, "O": 369}, "rms_displacement_along_one_axis_at_298_K_Å": {"Tl": 0.132, "Cr": 0.064, "P": 0.068, "O": 0.098}, "rms_displacement_along_one_axis_at_0_K_Å": {"Tl": 0.043, "Cr": 0.037, "P": 0.039, "O": 0.059}, "rms_displacement_by_axis_at_298_K_Å": {"Tl": {"a": 0.133, "b": 0.139, "c": 0.132}, "Cr": {"a": 0.066, "b": 0.061, "c": 0.065}, "P": {"a": 0.069, "b": 0.069, "c": 0.067}, "O": {"a": 0.095, "b": 0.099, "c": 0.1}}}, "structure": {"cell": {"a": 7.481, "b": 9.924, "c": 8.235, "beta": 106.01}, "sites": [["Tl", "4e", 0.181, 0.1857, 0.05], ["Cr", "4e", 0.2377, 0.6006, 0.2613], ["P", "4e", 0.1317, 0.5958, 0.8331], ["P", "4e", 0.4344, 0.633, 0.6891], ["O", "4e", 0.0078, 0.5022, 0.2758], ["O", "4e", 0.0868, 0.7368, 0.7575], ["O", "4e", 0.1446, 0.5895, 0.017], ["O", "4e", 0.3168, 0.6044, 0.5116], ["O", "4e", 0.3314, 0.5546, 0.811], ["O", "4e", 0.371, 0.0745, 0.7672], ["O", "4e", 0.4446, 0.7185, 0.2401]], "relaxed_in": "r²SCAN+U (U = 1 eV on Cr)", "starting_structure": "a measured one from the Crystallography Open Database"}, "ground_state": {"method": "r²SCAN+U", "program": "dft", "energy_above_hull_meV_per_atom": 0, "magnetic_order": "antiferromagnetic"}, "notes_on_the_results": {"notes": ["The zone's boundary is listed only where a wave doubles the cell. The softest mode there has 95% of its kinetic energy on Tl. Tl moves furthest.", "The forces are those of its calculated antiferromagnetic order at 0 K."]}, "run_times": {"this_property": ["r²SCAN+U single point, 298 runs (spin-polarised): from 29 s (44 atoms, 32 k-points) to 5.5 min (88 atoms, 16 k-points) on 16 vCPUs, summing to 7.4 h.", "PBEsol+U single point (44 atoms, 20 k-points, spin-polarised): 16 s on 16 vCPUs (AMD EPYC).", "PBEsol+U relaxation, 2 runs (44 atoms, spin-polarised): 65 s (72 k-points, 2 steps) and 1.7 min (20 k-points, 8 steps) on 16 vCPUs.", "PBEsol+U single point with band energies, 2 runs (44 atoms, 72 k-points, spin-polarised): 56 s (bands at 30 k-points) and 1.7 min (bands at 70 k-points) on 16 vCPUs (AMD EPYC).", "PBEsol+U DFPT permittivity and Born charges with their ground state (44 atoms, 36 k-points, further k-points of its own for the field's response, spin-polarised): 2.4 min on 16 vCPUs (AMD EPYC).", "phonopy, phonon spectrum and thermal properties from given force constants (44 atoms): 13 s on 4 vCPUs (AMD EPYC).", "phonopy, phonon density of states from given force constants (44 atoms): 5 s on 4 vCPUs (AMD EPYC).", "phonopy, phonon dispersion from given force constants (44 atoms): 2 s on 4 vCPUs (AMD EPYC).", "Together these used 120 vCPU-hours."]}}